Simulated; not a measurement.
{"formula": "Cs2LiVO4", "space_group": "Cmc2_1", "property": "surface energy and band edges", "of": {"face": "(1 1 0)", "termination": "Cs, with O at 0.17 Å and O at 0.50 Å beneath it as cut"}, "method": {"name": "r²SCAN on a slab, with HSE06 for the band edges that are marked so", "program": "dft", "known_error": "In our tests on ten faces, ionisation energies were on average 0.4 eV off in HSE06 and 0.8 in r²SCAN, and up to 1.1 and 1.7 too low (MgO), and seven faces' affinities 0.3 and 0.4 eV off on average, and up to 0.9 and 1.2; the surface energy is untested."}, "notes": ["The band edges are the crystal's own, and leave out the face's states in the gap.", "The cut breaks 21.4 Cs–O (3.09 to 3.67 Å) and 3.6 Li–O (1.91 Å) bonds per nm², for the two new faces together.", "The slab is bare and stoichiometric. A learned potential (PET-OMat) chose its cut and starting positions, from which r²SCAN relaxed it, with its middle held. A reconstruction may have been missed.", "The remaining notes are on the crystal's structure and ground state.", "In a chromate or an alkali metal's vanadate, the gap in r²SCAN can be too wide, as four were by 15 to 23% in our tests."], "values": {"surface_energy_J_per_m2": 0.4, "ionisation_energy_eV": 5.0, "electron_affinity_eV": 0.59, "ionisation_energy_hse06_eV": 5.73, "electron_affinity_hse06_eV": 0.1, "filled_surface_states_above_valence_top_eV": 0.17, "tensile_surface_stress_averaged_over_directions_N_per_m": 0.1, "outer_atoms_move_out_from_slab_middle_A": {"Cs": 0.01}}, "structure": {"cell": {"a": 6.029, "b": 12.244, "c": 8.2}, "sites": [["Cs", "4a", 0, 0.0704, 0], ["Cs", "4a", 0, 0.3935, 0.1363], ["Li", "4a", 0, 0.2044, 0.4144], ["V", "4a", 0, 0.2999, 0.6961], ["O", "4a", 0, 0.1629, 0.6508], ["O", "4a", 0, 0.3612, 0.5084], ["O", "8b", 0.2344, 0.3356, 0.8021]], "relaxed_in": "r²SCAN", "starting_structure": "a measured one from the Crystallography Open Database", "slab": {"atoms": 48, "thickness_A": 16.2, "surface_cell": {"a": 6.82, "b": 8.2, "gamma": 90.0}}}, "ground_state": {"method": "r²SCAN", "program": "dft", "energy_above_hull_meV_per_atom": 0, "magnetic_order": "none"}, "run_times": {"this_property": ["The learned potential PET-OMat, first guess at the structure, which DFT may not use (16 atoms): 12 s on 4 vCPUs (AMD EPYC).", "The learned potential PET-OMat, screening and relaxations of candidate slabs, 3 runs (at most 128 atoms): from 2.3 min (1 face) to 9.9 min (14 faces) on 16 vCPUs, summing to 16 min.", "r²SCAN relaxation in a fixed cell (32 atoms, 6 k-points, cell with vacuum, 4 steps): 18 s on 16 vCPUs (AMD EPYC).", "r²SCAN single point, 2 runs: 16 s (16 atoms, 48 k-points) and 61 s (32 atoms, 12 k-points, cell with vacuum) on 4 vCPUs.", "r²SCAN relaxation in a fixed cell, 5 runs (cell with vacuum): from 23 s (48 atoms, 6 k-points, 3 steps) to 64 s (96 atoms, 3 k-points, 7 steps) on 16 vCPUs (AMD EPYC), summing to 3.0 min.", "r²SCAN single point, 6 runs (cell with vacuum): from 17 s (64 atoms, 2 k-points) to 1.7 min (96 atoms, 8 k-points) on 16 vCPUs (AMD EPYC), summing to 5.1 min.", "r²SCAN single point, 5 runs: from 15 s (16 atoms, 45 k-points) to 91 s (16 atoms, 72 k-points) on 4 vCPUs, summing to 3.4 min.", "r²SCAN single point with band energies, 3 runs (cell with vacuum): from 39 s (48 atoms, 9 k-points, bands at 16 k-points) to 4.0 min (96 atoms, 8 k-points, bands at 15 k-points) on 16 vCPUs (AMD EPYC), summing to 5.6 min.", "r²SCAN single point with band energies, 2 runs (16 atoms, bands at 1 k-point): 11 s (3×3×3 k-mesh) and 11 s (32 k-points) on 4 vCPUs (AMD EPYC).", "HSE06 single point with band energies (16 atoms, 3×3×3 k-mesh, bands at 3 k-points): 17 s on 16 vCPUs (AMD EPYC).", "HSE06 single point, 3 runs (cell with vacuum): from 26 s (32 atoms, 4 k-points) to 70 s (64 atoms, 2 k-points) on 16 vCPUs (AMD EPYC), summing to 2.0 min.", "Together these used 9.1 vCPU-hours.", "These runs were for 3 cuts of its faces together."]}}